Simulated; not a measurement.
{"formula": "Ba2LaWO6", "space_group": "P2_1/c", "property": "band gap", "method": {"name": "HSE06, without phonons or spin–orbit coupling", "program": "dft", "known_error": "In our one test on a magnet of a 4d or 5d metal HSE06's gap was about 2 eV wider than the measured one, and in 44 magnetic insulators of 3d metals it missed by 0.7 eV on average."}, "notes": ["The least direct gap is taken within one spin.", "HSE06's band edges were sought on its k-mesh, at points where the ground state's bands lie at or near their edges, and where its own levels pointed to a narrower gap. So a place that symmetry doesn't fix is usually taken from those bands, and is only rough.", "Spin–orbit coupling, which is left out, may change this gap.", "An atomic sphere holds only a third to three quarters of a 4d or 5d ion's spin.", "Coordinates of k are in the reciprocal axes of the conventional cell.", "The remaining notes are on the crystal's structure and ground state.", "The gap in r²SCAN+U may be too narrow, but a U on Mo or W can also open a gap in a crystal that is really a metal.", "The magnetic orders were compared without spin–orbit coupling, which is strong on W, and can change which is lowest.", "r²SCAN+U can choose the wrong magnetic order, or give one to a crystal that really has none.", "A U can give moments to a compound with one d electron that really has none, as it does the metal SrVO₃, and VO₂, whose ions really pair.", "With a U, an order of the d orbitals can distort a crystal far more than it really does."], "caution": "Some of these results are doubtful; see the notes after them.", "structure": {"cell": {"a": 6.122, "b": 6.054, "c": 10.57, "beta": 124.91}, "sites": [["Ba", "4e", 0.2543, 0.0171, 0.7532], ["La", "2a", 0, 0, 0], ["W", "2d", 0.5, 0, 0.5], ["O", "4e", 0.2126, 0.006, 0.2708], ["O", "4e", 0.282, 0.6951, 0.0282], ["O", "4e", 0.3292, 0.2393, 0.0305]], "relaxed_in": "r²SCAN+U (U = 3 eV on W)", "starting_structure": "a calculated one from the Materials Project"}, "values": {"band_gap_eV": 0.84, "gap_type": "indirect", "valence_top_at": "zone-boundary point k = (0.5, 0, 0)", "conduction_bottom_at": "Γ", "least_direct_gap_eV": 0.97, "least_direct_gap_at": "near k = (0.01, 0, 0.37)", "band_gap_with_spin_orbit_eV": null, "sizes_of_the_largest_moments_within_atomic_spheres_μB": {"W": 0.41}}, "ground_state": {"method": "r²SCAN+U", "program": "dft", "energy_above_hull_meV_per_atom": 32, "band_gap_eV": 1.01, "band_gap_with_spin_orbit_eV": 0.99, "magnetic_order": "ferromagnetic", "kind_of_order_is_decided_in_this_method": false}, "notes_on_the_results": {"notes": ["Both edges belong to the majority spin.", "HSE06 can hold up moments and open a false gap in a compound of a 4d or 5d metal that is really a metal, as many ruthenates and molybdates are.", "HSE06 with spin–orbit coupling isn't set up here for magnets. The change that the coupling makes in r²SCAN+U would leave a gap of 0.82 eV, but what it does to this partly filled shell there needn't hold in HSE06.", "The remaining notes are on the crystal's structure and ground state.", "The crystal's relaxation moved far from the starting structure.", "The crystal's relaxation began in space group Pn-3 with 40 atoms in the primitive cell, and didn't keep that symmetry.", "The lowest calculated mixture of competing phases rests on the fitted energy of W, with which that metal's compounds are usually off by 0.1 eV for each of its atoms, and seldom by over 0.3. Alloys and other metal-rich compounds of W are left out in r²SCAN+U, and one of them might lower the mixture.", "The magnetic order is undecided, since the lowest states are too close to rank with confidence.", "The gap depends on the order: in r²SCAN+U and on the same k-points, another state, with opposed spins and no net moment, has a gap that is 0.20 eV wider."]}, "run_times": {"this_property": ["HSE06 single point with band energies, 2 runs (20 atoms, 24 k-points, bands at 5 k-points, spin-polarised): 2.0 to 2.1 min each on 16 vCPUs (Intel Xeon).", "PBEsol+U single point, 2 runs (20 atoms, 8 k-points, spin-polarised): 13 to 14 s each on 4 vCPUs (Intel Xeon).", "PBEsol+U search for the lowest filling of the orbitals (20 atoms, 8 k-points, spin-polarised, light settings): 3.2 min on 4 vCPUs (Intel Xeon).", "Together these used 81 vCPU-minutes."]}}